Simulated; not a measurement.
{"formula": "Mo2O5", "space_group": "Pmmn", "property": "electric field gradients and quadrupole couplings", "method": {"name": "r²SCAN+U+rVV10 (U = 2.7 eV on Mo)", "program": "dft", "known_error": "In our tests on 74 crystals, none a known magnet or with a U, 83 quadrupole couplings lay typically 10% from the measured ones, but small ones can be far off, and in four salts with nearly degenerate d orbitals Fe's Mössbauer splittings were mostly 1.6 to 3 times too large."}, "notes": ["The gradients are for atoms at rest. Vzz is the tensor's principal value of largest size. A coupling is the size of eQVzz/h, for the isotope's tabulated quadrupole moment Q (Stone, IAEA, INDC(NDS)-0833, 2021). A site's number counts its element's sites in the structure's order.", "The gradients are those of the magnetic state, whose order, uneven filling of the orbitals or slight distortion can give a site a gradient or an asymmetry that the structure's symmetry forbids. Where it makes a site's atoms differ, the largest is given. An NQR line leaves out the hyperfine field of that order, which would split it.", "The remaining notes are on the crystal's structure and ground state.", "r²SCAN+U+rVV10 can choose the wrong magnetic order, or give one to a crystal that really has none.", "A U can give moments to a compound with one d electron that really has none, as it does the metal SrVO₃, and VO₂, whose ions really pair."], "caution": "Some of these results are doubtful; see the notes after them.", "values": {"sites": {"Mo": {"Vzz_1e21_V_per_m2": 16.9, "asymmetry": 0.42, "isotope": "95Mo", "quadrupole_coupling_size_MHz": 8.98, "highest_NQR_line_MHz": 2.61}, "O1": {"Vzz_1e21_V_per_m2": 5.24, "asymmetry": 0.28, "Vzz_axis": "along b (towards a neighbouring Mo)", "isotope": "17O", "quadrupole_coupling_size_MHz": 3.25, "highest_NQR_line_MHz": 0.959}, "O2": {"Vzz_1e21_V_per_m2": -0.97, "asymmetry": 0.58, "Vzz_axis": "at 77° to its shortest bond (to Mo)", "isotope": "17O", "quadrupole_coupling_size_MHz": 0.602, "highest_NQR_line_MHz": 0.171}, "O3": {"Vzz_1e21_V_per_m2": -4.79, "asymmetry": 0.93, "Vzz_axis": "at 82° to its shortest bond (to Mo)", "isotope": "17O", "quadrupole_coupling_size_MHz": 2.96, "highest_NQR_line_MHz": 0.793}}}, "structure": {"origin_choice": 2, "cell": {"a": 3.867, "b": 12.201, "c": 4.031}, "sites": [["Mo", "4e", 0.25, 0.0984, 0.1066], ["O", "2a", 0.25, 0.25, 1.018], ["O", "4e", 0.25, 0.0972, 0.5287], ["O", "4e", 0.25, 0.5677, 0.9937]], "relaxed_in": "r²SCAN+U+rVV10 (U = 2.7 eV on Mo)", "starting_structure": "a calculated one from the Materials Project"}, "ground_state": {"method": "r²SCAN+U+rVV10", "program": "dft", "energy_above_hull_meV_per_atom": 63, "magnetic_order": "antiferromagnetic"}, "notes_on_the_results": {"notes": ["By Löwdin's projections, O1's p orbital along the axis of Vzz holds 1.52 electrons, and the two across it 1.68 each on average; O2's p orbital along the axis of Vzz holds 1.59 electrons, and the two across it 1.56 each on average; O3's p orbital along the axis of Vzz holds 1.73 electrons, and the two across it 1.62 each on average. These counts move charge from anions to cations, so they compare only between sites with like neighbours, and to about 0.03 electron. In our tests an imbalance of under 0.2 electron followed the gradient poorly.", "Where the asymmetry is near 1, Vzz's sign and axis say little.", "The remaining notes are on the crystal's structure and ground state.", "The crystal's strongest bonds, judged by their lengths, formed layers before its relaxation, and now form a three-dimensional network.", "The electrons with a U may settle in several states, and this is the lowest that a search found in this cell.", "A U works against bonds between atoms of Mo or W, and favours moments in their place. In this crystal, atoms of Mo or W have moments, and their polyhedra share edges or faces. Not all such neighbours really bond. But if these do, their moments, their couplings and the gap may be false, and a form with shorter bonds may be more stable. An oxide may also seem much more stable than it is: of 36 with such moments, the U lowered the energy above the hull in 28, and by over 100 meV per atom in 11.", "The gap in r²SCAN+U+rVV10 may be too narrow, but a U on Mo or W can also open a gap in a crystal that is really a metal."]}, "run_times": {"this_property": ["r²SCAN+U+rVV10 single point with electric field gradients (14 atoms, 196 k-points, spin-polarised): 22 s on 16 vCPUs (AMD EPYC).", "r²SCAN+U+rVV10 single point (14 atoms, 196 k-points, spin-polarised): 32 s on 16 vCPUs (AMD EPYC).", "Together these used 14 vCPU-minutes."]}}